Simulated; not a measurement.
{"material": "amorphous SiO₂/largely crystalline HfO₂ with an oxide layer of 75% B and 25% La", "family": "dipole layers between amorphous silica and largely crystalline hafnia", "design": {"dopant": "B", "codopant": "La", "share": 25}, "added_cations_1e14_per_cm2": {"B": 5.44, "La": 1.81}, "method": "Learned potentials made this structure. NEP89 quenched the two films, and PET-MAD relaxed them, and then, with every mass set to 25 u, melted the middle of the stack at 5000 K, held it at 3200 K for 4.5 ps, cooled it to 1400 K in 9 ps and then to 100 K, and relaxed it. r²SCAN at 500 eV (PAW, Γ point, dipole correction) then relaxed it for up to 12 steps, towards 0.12 eV/Å. Atoms tagged 0 stayed where the potentials put them, and those tagged 2 moved as one body. The undoped stacks' and crystalline oxides' values were calculated beforehand in the DFT code, with the same PAW files. A threshold shift is the vacuum step of a blank, which is the same stack with a layer of HfO₂, less this stack's.", "check_against_measurements": "This method missed its check: for six elements, differences between mean shifts were 0.32 V off, where 0.25 was allowed and predicting no change gives 0.44. That supports a large change's direction, and not its size. The other quantities are unchecked.", "limits": "There is no silicon channel, gate metal or fixed charge, and the layer was put at the interface by hand. The potentials have no explicit long-range electrostatics. PET-MAD's energies favour large dipoles more than r²SCAN's do, so it probably exaggerates differences between layers. The slab's free faces can set its gap. The melt's height is fixed by an assumed volume for each oxide, which the added thickness mostly repeats.", "note": "This is one small glass. Its step scatters from glass to glass by 0.6 to 1.2 V, depending on the layer, so only the mean of many is a prediction. A state's shares are as the DFT code divides it among the atoms, and another division would give other shares.", "zero_of_the_shifts": "The blank only adds HfO₂ to HfO₂, which should shift nothing, yet its vacuum step lies 0.26 ± 0.05 V from that of the stack with no layer, for an unknown cause. So the zero of these shifts is unsure by about that much, and those from the blank were mostly more negative than the measured ones.", "threshold_shift_of_all_cells_V": {"mean": -0.348, "standard_error": 0.078, "cells": 126, "mean_from_the_stack_with_no_layer": -0.085}, "r2SCAN": {"vacuum_step_hafnia_less_silica_eV": -1.526, "slab_gap_eV": 4.329, "highest_filled_state_shares": {"Si": 0.0, "O": 0.93, "Hf": 0.05, "B": 0.01, "La": 0.0}, "lowest_empty_state_shares": {"Si": 0.0, "O": 0.39, "Hf": 0.6, "B": 0.0, "La": 0.0}, "threshold_shift_V": -0.387, "largest_force_left_eV_per_angstrom": 0.34, "dopants": {"B": {"effective_coordination_number": 2.99, "oxygen_bond_angstrom": 1.363, "share_of_its_oxygens_on_Si": 0.35, "share_of_its_oxygens_on_Hf": 0.53}, "La": {"effective_coordination_number": 5.26, "oxygen_bond_angstrom": 2.405, "share_of_its_oxygens_on_Si": 0.6, "share_of_its_oxygens_on_Hf": 0.4}}, "Si_O_Si_bridges": 42, "oxygens_on_one_Si": 12, "O_O_bonds": 0}, "structure_from_the_learned_potentials": {"cell_angstrom": [10.5, 10.5, 29.0], "elements": "Si Si O O O O Si Si O Si Si Si O O Si O O O O O Si Si Si O Si Si O O Si Si O Si O O O O O Si Si O O O O O O O O O O O Si O Si O O O Si O O O Si O O O O O O O O Si Si O O O O O O O O Hf Hf O Hf Hf O O Hf O O Hf Hf O O O Hf O O O O O O O Hf O O Hf Hf Hf Hf O O Hf Hf O O O Hf Hf O O O O O O Hf O O Hf Hf O O O O Hf O O Hf O O O Hf O Hf O O B O La O O O O B B O O O La B O B B O O", "tags": "01010001011101111101010101100000111011110001101110110101101000011001101012222211222222211221121212121111111222211221222111212212121221111122111111111111111111111111", "positions_angstrom": [[0.085, 1.847, 6.379], [1.135, 8.251, 9.409], [5.733, 1.923, 9.041], [0.175, 2.319, 13.211], [9.48, 2.924, 5.748], [9.494, 8.159, 6.319], [8.336, 3.964, 6.374], [9.442, 1.309, 13.38], [6.788, 7.422, 6.089], [3.758, 3.332, 11.476], [5.582, 1.093, 10.543], [2.595, 0.05, 14.491], [6.843, 3.628, 5.8], [2.158, 10.361, 12.953], [4.851, 8.65, 11.184], [1.688, 4.483, 14.057], [6.071, 8.324, 12.259], [6.73, 9.48, 14.652], [8.656, 5.58, 6.27], [1.268, 0.268, 15.404], [0.212, 9.227, 6.67], [1.04, 3.656, 12.823], [4.4, 2.756, 8.646], [7.381, 7.007, 14.478], [8.275, 7.118, 6.751], [8.849, 7.526, 9.81], [1.52, 9.242, 10.616], [4.267, 8.167, 5.307], [3.259, 9.254, 6.058], [3.869, 7.798, 8.426], [1.657, 8.867, 5.946], [5.261, 3.991, 6.061], [8.048, 2.089, 13.731], [8.502, 6.259, 10.808], [0.965, 8.018, 12.902], [4.216, 2.88, 5.436], [4.803, 10.168, 10.575], [7.879, 3.734, 13.684], [6.332, 8.105, 13.903], [2.193, 3.057, 11.867], [1.594, 2.156, 5.83], [10.28, 0.24, 6.183], [2.362, 7.375, 8.854], [4.803, 7.808, 9.78], [9.369, 0.374, 12.063], [8.092, 7.309, 8.371], [8.852, 1.317, 9.564], [3.668, 3.51, 9.855], [7.982, 4.139, 12.114], [3.715, 9.208, 7.628], [9.17, 4.81, 11.219], [8.561, 9.097, 10.27], [5.203, 6.975, 5.986], [9.32, 4.28, 14.277], [8.313, 3.641, 7.955], [7.013, 0.67, 11.123], [8.493, 0.203, 10.692], [0.012, 2.103, 7.98], [10.444, 7.239, 9.763], [4.516, 6.73, 7.426], [3.172, 1.799, 6.107], [5.078, 5.465, 5.361], [3.427, 1.845, 7.718], [3.499, 8.326, 12.032], [9.631, 3.802, 10.036], [3.462, 0.288, 5.55], [4.916, 3.97, 7.673], [9.467, 0.352, 14.756], [4.767, 2.033, 11.583], [9.313, 2.744, 8.848], [1.996, 8.959, 12.135], [0.502, 9.185, 8.288], [8.142, 2.524, 19.992], [4.356, 4.289, 21.88], [1.879, 2.534, 23.638], [4.688, 6.038, 23.692], [9.938, 2.531, 23.692], [1.88, 6.036, 23.638], [3.398, 9.262, 15.073], [7.133, 0.386, 15.962], [3.246, 9.535, 22.165], [7.128, 9.537, 23.636], [5.833, 7.784, 23.266], [0.582, 4.281, 23.267], [4.356, 0.786, 21.881], [1.828, 7.786, 21.679], [0.581, 7.782, 23.266], [5.94, 0.001, 17.491], [5.836, 1.587, 15.232], [0.584, 0.782, 23.267], [8.496, 9.534, 22.164], [0.074, 4.859, 12.109], [3.117, 7.871, 18.073], [9.608, 0.783, 21.88], [1.467, 4.237, 19.571], [7.078, 7.782, 21.679], [8.206, 1.097, 17.654], [1.879, 9.534, 23.638], [5.526, 9.856, 19.981], [7.13, 6.037, 23.639], [5.372, 5.832, 16.594], [0.488, 10.131, 18.557], [6.607, 4.094, 19.579], [6.006, 6.113, 19.788], [9.845, 3.09, 16.282], [1.75, 7.697, 19.548], [7.387, 5.918, 16.252], [3.245, 6.038, 22.165], [5.831, 0.785, 23.267], [4.688, 9.535, 23.691], [7.126, 2.534, 23.636], [3.903, 2.747, 18.147], [7.224, 7.747, 19.397], [9.939, 6.032, 23.689], [1.828, 4.285, 21.682], [5.581, 7.995, 18.232], [8.495, 2.532, 22.166], [8.496, 6.033, 22.164], [4.686, 2.538, 23.693], [4.862, 7.51, 14.406], [2.86, 2.592, 20.026], [8.546, 6.072, 19.994], [9.606, 4.281, 21.881], [7.89, 7.226, 17.604], [3.246, 2.537, 22.164], [7.078, 0.784, 21.68], [0.43, 2.375, 19.211], [5.831, 4.286, 23.268], [9.182, 2.812, 18.148], [7.076, 4.286, 21.682], [3.153, 0.788, 18.105], [1.828, 0.787, 21.68], [9.607, 7.784, 21.877], [4.499, 6.305, 18.363], [5.657, 2.203, 19.256], [0.316, 7.848, 18.126], [6.994, 0.656, 19.447], [2.964, 6.039, 19.943], [4.357, 7.787, 21.878], [9.938, 9.532, 23.691], [1.705, 0.828, 19.557], [10.044, 4.636, 18.759], [4.348, 9.569, 18.476], [2.775, 9.508, 20.034], [10.116, 9.386, 16.441], [9.784, 5.701, 19.553], [2.706, 6.942, 15.044], [4.189, 4.969, 14.597], [3.553, 1.328, 14.584], [4.326, 4.493, 12.399], [9.487, 5.493, 16.177], [6.75, 4.328, 14.64], [10.492, 10.344, 15.544], [9.59, 4.239, 15.646], [4.828, 4.359, 18.743], [4.185, 2.955, 16.141], [2.446, 4.17, 17.912], [0.462, 6.467, 14.373], [4.538, 1.916, 15.33], [8.195, 9.497, 19.956], [3.611, 7.92, 14.836], [0.132, 9.113, 17.718], [0.456, 6.134, 20.114], [7.596, 4.169, 17.84]]}, "structure_after_r2SCAN": {"cell_angstrom": [10.5, 10.5, 29.0], "elements": "Si Si O O O O Si Si O Si Si Si O O Si O O O O O Si Si Si O Si Si O O Si Si O Si O O O O O Si Si O O O O O O O O O O O Si O Si O O O Si O O O Si O O O O O O O O Si Si O O O O O O O O Hf Hf O Hf Hf O O Hf O O Hf Hf O O O Hf O O O O O O O Hf O O Hf Hf Hf Hf O O Hf Hf O O O Hf Hf O O O O O O Hf O O Hf Hf O O O O Hf O O Hf O O O Hf O Hf O O B O La O O O O B B O O O La B O B B O O", "tags": "01010001011101111101010101100000111011110001101110110101101000011001101012222211222222211221121212121111111222211221222111212212121221111122111111111111111111111111", "positions_angstrom": [[0.085, 1.847, 6.379], [1.132, 8.25, 9.399], [5.733, 1.923, 9.041], [0.09, 2.44, 13.192], [9.48, 2.924, 5.748], [9.494, 8.159, 6.319], [8.336, 3.964, 6.374], [9.342, 1.448, 13.294], [6.788, 7.422, 6.089], [3.721, 3.366, 11.427], [5.535, 1.116, 10.537], [2.395, 0.119, 14.48], [6.843, 3.628, 5.8], [2.052, 10.395, 12.93], [4.767, 8.72, 11.149], [1.629, 4.589, 14.015], [6.021, 8.424, 12.17], [6.711, 9.651, 14.488], [8.656, 5.58, 6.27], [1.046, 0.093, 15.382], [0.212, 9.227, 6.67], [1.005, 3.742, 12.783], [4.4, 2.756, 8.646], [7.312, 7.142, 14.339], [8.275, 7.118, 6.751], [8.848, 7.549, 9.798], [1.489, 9.277, 10.584], [4.267, 8.167, 5.307], [3.259, 9.254, 6.058], [3.869, 7.798, 8.426], [1.657, 8.867, 5.946], [5.261, 3.991, 6.061], [7.924, 2.205, 13.677], [8.484, 6.286, 10.781], [0.868, 8.068, 12.86], [4.216, 2.88, 5.436], [4.672, 10.238, 10.564], [7.739, 3.856, 13.521], [6.286, 8.258, 13.797], [2.177, 3.085, 11.891], [1.594, 2.156, 5.83], [10.28, 0.24, 6.183], [2.362, 7.375, 8.854], [4.788, 7.85, 9.774], [9.317, 0.486, 12.005], [8.092, 7.309, 8.371], [8.778, 1.341, 9.53], [3.599, 3.491, 9.814], [7.928, 4.122, 11.936], [3.715, 9.208, 7.628], [9.165, 4.839, 11.144], [8.566, 9.119, 10.256], [5.203, 6.975, 5.986], [9.152, 4.47, 14.101], [8.313, 3.641, 7.955], [6.95, 0.62, 11.096], [8.444, 0.22, 10.652], [0.012, 2.103, 7.98], [10.442, 7.242, 9.759], [4.516, 6.73, 7.426], [3.172, 1.799, 6.107], [5.078, 5.465, 5.361], [3.427, 1.845, 7.718], [3.428, 8.366, 12.014], [9.682, 3.817, 9.997], [3.462, 0.288, 5.55], [4.916, 3.97, 7.673], [9.297, 0.5, 14.646], [4.761, 2.095, 11.574], [9.313, 2.744, 8.848], [1.921, 8.995, 12.108], [0.502, 9.185, 8.288], [7.892, 2.777, 19.716], [4.094, 4.555, 21.58], [1.618, 2.8, 23.337], [4.427, 6.305, 23.391], [9.677, 2.798, 23.392], [1.618, 6.302, 23.338], [3.374, 9.463, 15.09], [6.914, 0.704, 15.626], [2.984, 9.802, 21.864], [6.867, 9.803, 23.336], [5.572, 8.051, 22.966], [0.32, 4.547, 22.967], [4.094, 1.053, 21.58], [1.566, 8.052, 21.379], [0.319, 8.048, 22.966], [5.662, 0.344, 17.146], [5.488, 1.645, 14.719], [0.323, 1.048, 22.967], [8.235, 9.801, 21.864], [0.053, 4.91, 12.041], [2.871, 8.13, 17.804], [9.347, 1.049, 21.579], [1.263, 4.533, 19.27], [6.817, 8.048, 21.379], [7.93, 1.374, 17.384], [1.618, 9.8, 23.337], [5.416, 9.933, 19.583], [6.868, 6.304, 23.339], [5.236, 5.961, 16.404], [0.316, 9.957, 18.62], [6.356, 4.376, 19.314], [5.717, 6.419, 19.481], [9.662, 3.213, 16.049], [1.471, 8.009, 19.229], [7.251, 6.115, 16.138], [2.983, 6.304, 21.865], [5.569, 1.051, 22.967], [4.426, 9.801, 23.391], [6.864, 2.8, 23.336], [3.688, 2.98, 17.889], [6.856, 8.101, 19.122], [9.677, 6.299, 23.389], [1.567, 4.551, 21.381], [5.32, 8.229, 17.768], [8.234, 2.798, 21.865], [8.234, 6.299, 21.864], [4.424, 2.804, 23.392], [4.819, 7.731, 14.345], [2.587, 2.838, 19.735], [8.263, 6.301, 19.72], [9.344, 4.547, 21.58], [7.694, 7.491, 17.41], [2.984, 2.803, 21.864], [6.816, 1.05, 21.38], [0.202, 2.512, 18.847], [5.569, 4.552, 22.968], [8.955, 3.036, 17.909], [6.814, 4.553, 21.381], [2.874, 1.034, 17.814], [1.567, 1.053, 21.379], [9.345, 8.05, 21.577], [4.233, 6.536, 18.06], [5.407, 2.446, 19.025], [0.176, 7.871, 17.616], [6.766, 0.913, 19.128], [2.681, 6.289, 19.641], [4.095, 8.053, 21.578], [9.677, 9.799, 23.391], [1.476, 1.03, 19.283], [9.798, 4.819, 18.592], [4.121, 9.803, 18.102], [2.669, 9.776, 19.757], [9.66, 9.72, 16.499], [9.513, 5.949, 19.305], [2.684, 7.137, 15.014], [4.152, 5.149, 14.398], [3.101, 1.538, 14.653], [4.287, 4.602, 12.242], [9.328, 5.613, 16.045], [6.594, 4.454, 14.441], [10.21, 10.448, 15.502], [9.406, 4.382, 15.457], [4.542, 4.602, 18.57], [4.17, 3.148, 15.937], [2.223, 4.419, 17.599], [0.449, 6.581, 14.415], [4.279, 2.066, 15.104], [7.993, 9.786, 19.667], [3.586, 8.117, 14.813], [-0.163, 9.169, 17.567], [0.182, 6.449, 19.806], [7.361, 4.41, 17.588]]}, "run_times": ["melt and quench of 2 cells with the learned potential PET-MAD, 64 runs (164 atoms): 2,804 to 8,060 s each on 4 vCPUs (AMD EPYC, Intel Xeon).", "r²SCAN relaxation, 128 runs (164 atoms): 140 to 1,223 s each on 16 vCPUs (AMD EPYC, Intel Xeon).", "HSE06 single point, 4 runs (164 atoms): 433 to 554 s each on 16 vCPUs (AMD EPYC)."]}